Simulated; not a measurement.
{"formula": "NdP3O9·3H2O", "space_group": "P-6", "property": "electronic permittivity and Born charges", "method": {"name": "HSE06 perturbation theory, with the ions held, on the structure from r²SCAN", "program": "our DFT code", "known_error": "In our tests of HSE06 on 19 crystals without moments, the electronic permittivity was typically 2% from the measured one, and at worst 35% too low, but no tested crystal was molecular or hydrogen-bonded or had 4f in the core."}, "notes": ["The indices and the reflectance, at normal incidence, hold well below the gap and above the vibrations, and the polarisability is by Clausius and Mossotti's relation. A single permittivity is a mean over directions, and the single index and the reflectance follow from the mean electronic permittivity. The principal indices are listed lowest first, and the birefringence is their spread.", "Tensors have x along a and y in the plane of a and b, and a Born tensor is that of the atom at its site's listed position, with a row for each direction of the field. An element's sites are numbered in the structure's order.", "The structure's stability wasn't tested in HSE06.", "The remaining notes are on the crystal's structure and ground state.", "Nd is calculated as trivalent, with its 4f electrons held in the core, so their moment and levels are left out. Its PAW file is pslibrary's, regenerated with an added f projector that was set by agreement with VASP.", "The gap in r²SCAN is usually too narrow, but the 4f levels that are left out, above all Pr's and Tb's, can really lie inside a wide gap, and make the real one narrower still."], "values": {"electronic_permittivity": 2.46, "refractive_index": 1.57, "principal_refractive_indices": [1.552, 1.552, 1.601], "birefringence": 0.048, "reflectance_below_the_gap": 0.049, "electronic_polarisability_Å3_per_formula_unit": 18.3, "electronic_permittivity_tensor": [[2.41, 0, 0], [0, 2.41, 0], [0, 0, 2.56]], "born_charges_e": [{"site": "Nd", "mean": 4.15, "tensor": [[3.88, 0.23, 0], [-0.23, 3.88, 0], [0, 0, 4.7]]}, {"site": "H", "mean": 0.5, "tensor": [[0.47, -0.1, -0.18], [-0.07, 0.45, 0.13], [-0.15, 0.11, 0.58]]}, {"site": "P", "mean": 3.58, "tensor": [[4.03, 0.17, 0], [0.4, 3.18, 0], [0, 0, 3.52]]}, {"site": "O1", "mean": -0.99, "tensor": [[-0.91, 0.21, 0], [0.17, -1.06, 0], [0, 0, -1.01]]}, {"site": "O2", "mean": -1.71, "tensor": [[-2.97, 0.65, 0], [0.54, -1.22, 0], [0, 0, -0.94]]}, {"site": "O3", "mean": -1.63, "tensor": [[-1.49, -0.3, -0.66], [-0.29, -1.24, -0.27], [-0.51, -0.19, -2.15]]}]}, "structure": {"cell": {"a": 6.657, "c": 6.105}, "sites": [["Nd", "1a", 0, 0, 0], ["H", "6l", 0.0402, 0.4909, 0.1249], ["P", "3k", 0.3848, 0.2772, 0.5], ["O", "3j", 0.0324, 0.3977, 0], ["O", "3k", 0.4764, 0.0964, 0.5], ["O", "6l", 0.2653, 0.2595, 0.2894]], "relaxed_in": "r²SCAN", "starting_structure": "a calculated one from the Materials Project"}, "ground_state": {"method": "r²SCAN", "program": "our DFT code", "energy_above_hull_meV_per_atom": 32, "magnetic_order_without_4f_moments": "none"}, "run_times": {"this_property": ["Our DFT code, HSE06 single point (22 atoms, 3×3×3 k-mesh): 33 s on 16 vCPUs (AMD EPYC).", "Our DFT code, HSE06 DFPT permittivity and Born charges with their ground state (22 atoms, 3×3×3 k-mesh): 4.8 min on 16 vCPUs (AMD EPYC).", "Together these used 86 vCPU-minutes."]}}